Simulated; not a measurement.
{"formula": "CsIO3", "space_group": "Pmn2_1", "property": "Raman spectrum", "method": {"name": "harmonic modes at Γ, from force constants, Born charges and Raman tensors by perturbation theory in r²SCAN, with Placzek's formula for a powder's areas at 532 nm and 300 K, off resonance", "program": "The DFT code, with our own scripts for the modes, their symmetries and their areas", "known_error": "In our tests on 40 insulators, half of 110 measured Raman lines were met within 1.4%, and nine in ten within 7%; the line of largest area was the one that is measured strongest in 8 of 10 crystals (whose spectra we took from memory), and no efficiency was set against a measured one."}, "notes": ["Strongest means of largest area. Widths aren't calculated, and a narrow line may stand taller.", "Only a few kinds of bond are examined in naming a mode's motion, so it may also stretch others.", "Stability away from Γ wasn't calculated.", "The values leave out spin–orbit coupling.", "The remaining notes are on the crystal's structure and ground state.", "The gap in r²SCAN is typically 20 to 30% too narrow, by our tests."], "values": {"lines_allowed_by_symmetry": 27, "strongest_line_cm-1": 768, "strongest_line_percent_of_area": 44, "strongest_line_efficiency_1e-9_per_cm_per_sr": 690, "total_efficiency_1e-9_per_cm_per_sr": 1600, "lines": [{"frequency_cm-1": 46, "symmetry": "A2", "area_percent_of_strongest": null, "kinetic_energy_and_motion": "Cs 61%, I 23%, O 16%"}, {"frequency_cm-1": 54, "symmetry": "A1", "area_percent_of_strongest": "<1", "kinetic_energy_and_motion": "Cs 91%"}, {"frequency_cm-1": 56, "symmetry": "B2", "area_percent_of_strongest": "<1", "kinetic_energy_and_motion": "Cs 84%"}, {"frequency_cm-1": 72, "symmetry": "A1", "area_percent_of_strongest": "<1", "kinetic_energy_and_motion": "I 64%, O 27%; shifts IO₃ groups"}, {"frequency_cm-1": 78, "symmetry": "B2", "area_percent_of_strongest": "<1", "kinetic_energy_and_motion": "Cs 57%, I 32%"}, {"frequency_cm-1": 79, "symmetry": "B1", "area_percent_of_strongest": "<1", "kinetic_energy_and_motion": "Cs 57%, I 31%"}, {"frequency_cm-1": 79, "symmetry": "A1", "area_percent_of_strongest": "<1", "kinetic_energy_and_motion": "Cs 56%, I 32%"}, {"frequency_cm-1": 87, "symmetry": "A2", "area_percent_of_strongest": "<1", "kinetic_energy_and_motion": "O 56%, Cs 33%"}, {"frequency_cm-1": 108, "symmetry": "A2", "area_percent_of_strongest": "<1", "kinetic_energy_and_motion": "O 62%, I 32%; turns IO₃ groups"}, {"frequency_cm-1": 108, "symmetry": "B2", "area_percent_of_strongest": "<1", "kinetic_energy_and_motion": "I 54%, O 31%, Cs 15%; shifts IO₃ groups"}, {"frequency_cm-1": 117, "symmetry": "B1", "area_percent_of_strongest": "<1", "kinetic_energy_and_motion": "O 99%; turns IO₃ groups"}, {"frequency_cm-1": 137, "symmetry": "A1", "area_percent_of_strongest": 4, "kinetic_energy_and_motion": "O 90%; turns IO₃ groups"}, {"frequency_cm-1": 142, "symmetry": "A2", "area_percent_of_strongest": 2, "kinetic_energy_and_motion": "O 88%; turns IO₃ groups"}, {"frequency_cm-1": 147, "symmetry": "B1", "area_percent_of_strongest": 2, "kinetic_energy_and_motion": "O 94%; turns IO₃ groups"}, {"frequency_cm-1": 163, "symmetry": "B2", "area_percent_of_strongest": "<1", "kinetic_energy_and_motion": "O 83%, I 17%; turns IO₃ groups"}, {"frequency_cm-1": 300, "symmetry": "A1", "area_percent_of_strongest": 3, "kinetic_energy_and_motion": "O 93%; bends IO₃ groups"}, {"frequency_cm-1": 305, "symmetry": "A2", "area_percent_of_strongest": 4, "kinetic_energy_and_motion": "O 92%; bends IO₃ groups"}, {"frequency_cm-1": 305, "symmetry": "B1", "area_percent_of_strongest": "<1", "kinetic_energy_and_motion": "O 92%; bends IO₃ groups"}, {"frequency_cm-1": 316, "symmetry": "B2", "area_percent_of_strongest": 2, "kinetic_energy_and_motion": "O 91%; bends IO₃ groups"}, {"frequency_cm-1": 338, "symmetry": "A1", "area_percent_of_strongest": 1, "kinetic_energy_and_motion": "O 81%, I 19%; bends IO₃ groups"}, {"frequency_cm-1": 352, "symmetry": "B2", "area_percent_of_strongest": "<1", "kinetic_energy_and_motion": "O 85%; bends IO₃ groups"}, {"frequency_cm-1": 739, "symmetry": "A1", "area_percent_of_strongest": 51, "kinetic_energy_and_motion": "O 87%; stretches I–O antisymmetrically"}, {"frequency_cm-1": 742, "symmetry": "B1", "area_percent_of_strongest": 33, "kinetic_energy_and_motion": "O 87%; stretches I–O antisymmetrically"}, {"frequency_cm-1": 747, "symmetry": "B2", "area_percent_of_strongest": 12, "kinetic_energy_and_motion": "O 88%; stretches I–O"}, {"frequency_cm-1": 768, "symmetry": "A1", "area_percent_of_strongest": 100, "kinetic_energy_and_motion": "O 92%; stretches I–O symmetrically"}, {"frequency_cm-1": 771, "symmetry": "A2", "area_percent_of_strongest": "<1", "kinetic_energy_and_motion": "O 86%; stretches I–O antisymmetrically"}, {"frequency_cm-1": 797, "symmetry": "B2", "area_percent_of_strongest": 9, "kinetic_energy_and_motion": "O 91%; stretches I–O"}], "optical_modes_by_where_symmetry_allows_them": {"Raman": "6A2", "Raman and infrared": "8A1 + 5B1 + 8B2"}, "mean_electronic_permittivity": 3.19}, "structure": {"cell": {"a": 6.644, "b": 4.676, "c": 6.636}, "sites": [["Cs", "2a", 0, 0.0041, 0], ["I", "2a", 0, 0.522, 0.4829], ["O", "2a", 0, 0.9066, 0.5185], ["O", "4b", 0.2095, 0.4865, 0.3095]], "relaxed_in": "r²SCAN", "starting_structure": "a calculated one from the Materials Project"}, "ground_state": {"method": "r²SCAN", "program": "dft", "energy_above_hull_meV_per_atom": 0, "magnetic_order": "none"}, "notes_on_the_results": {"notes": ["Its lines under 50 cm⁻¹ aren't counted among the strongest, in the shares or in the efficiencies. They lie close to the laser's own line, and their areas go nearly as the inverse square of an unsure frequency. As calculated, and in percent of the strongest line above 50 cm⁻¹, the area is 1 at 46 cm⁻¹.", "In the vibration at 768 cm⁻¹, with the largest move of an atom taken as 0.1 Å, the first-order changes of length include +0.10 to +0.11 Å for I–O (1.81 Å long) and −0.03 to 0.00 Å for Cs–O (3.23 to 3.47 Å long, and changing most at 3.25).", "For the three strongest lines above 50 cm⁻¹, the sites with at least 15% of the kinetic energy are: O2 (66%) and O1 (26%) in the A1 line at 768 cm⁻¹; O1 (62%) and O2 (25%) in the A1 line at 739 cm⁻¹; O2 (87%) in the B1 line at 742 cm⁻¹. An element's sites are numbered in the structure's order.", "Polar modes are given at their transverse frequencies, with only the Raman area that is scattered within about 15 cm⁻¹ of those. Their longitudinal and oblique waves scatter at other frequencies, up to 808 cm⁻¹, and are left out of the lines, the total and the shares."]}, "run_times": {"this_property": ["r²SCAN DFPT Γ-point phonons, permittivity and Born charges with their ground state (10 atoms, 48 k-points, further k-points of its own for the field's response): 19 s on 16 vCPUs (AMD EPYC).", "r²SCAN DFPT Raman tensors and χ⁽²⁾ with their ground state (10 atoms, 36 k-points, 175-point k-mesh for the density and further k-points of its own for the field's response): 66 s on 16 vCPUs (AMD EPYC).", "Together these used 23 vCPU-minutes."]}}